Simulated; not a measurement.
{"formula": "C13H16N4O2", "space_group": "P-1", "property": "Bader charges", "method": {"name": "r²SCAN+rVV10, with Bader's analysis of the density", "program": "our DFT code", "known_error": "In our tests on over 100 crystals, our DFT code's and VASP's mean charges of an element differed by 0.01 e in the median, and by about 0.3 e at most, in perchlorates, where our DFT code's match a calculation with all the electrons."}, "notes": ["Sites are numbered by element in the order of the structure's list, and are given only where an element's atoms differ by 0.05 e or more.", "A Bader charge is not an oxidation state: in a salt it's usually smaller, and in an alloy it also counts how the atoms share the space.", "Our own script averages the atoms' charges, and gives any maximum of the density on a bond between two like atoms of a non-metal or metalloid to those atoms.", "The remaining notes are on the crystal's structure and ground state.", "In a crystal of molecules, the gap in r²SCAN+rVV10 was typically 35 to 45% narrower than by G₀W₀ in our tests."], "values": {"mean_charges_e": {"C": 0.36, "H": 0.19, "O": -1.25, "N": -1.32}, "charges_of_unlike_sites_e": {"C1": 0.0, "C2": -0.04, "C3": 0.51, "C4": -0.01, "C5": 0.58, "C6": 1.66, "C7": -0.04, "C8": 0.57, "C9": -0.02, "C10": -0.03, "C11": 1.6, "C12": -0.03, "C13": -0.02, "H1": 0.44, "H2": 0.05, "H3": 0.07, "H4": 0.49, "H5": 0.49, "H6": 0.05, "H7": 0.02, "H8": 0.05, "H9": 0.06, "H10": 0.06, "H11": 0.02, "H12": 0.51, "H13": 0.05, "H14": 0.04, "H15": 0.03, "H16": 0.63, "N1": -1.31, "N2": -1.28, "N3": -1.34, "N4": -1.33}, "mean_basin_volumes_Å3": {"C": 9.0, "H": 5.4, "O": 16.4, "N": 15.0}}, "structure": {"cell": {"a": 7.006, "b": 7.089, "c": 12.606, "alpha": 79.77, "beta": 80.28, "gamma": 85.14}, "sites": [["C", "2i", 0.0017, 0.1939, 0.3229], ["C", "2i", 0.0045, 0.6701, 0.3778], ["C", "2i", 0.0164, 0.2104, 0.8137], ["C", "2i", 0.0933, 0.6987, 0.2683], ["C", "2i", 0.1039, 0.2302, 0.2173], ["C", "2i", 0.1669, 0.6095, 0.8423], ["C", "2i", 0.1871, 0.2729, 0.5916], ["C", "2i", 0.1914, 0.7401, 0.6604], ["C", "2i", 0.2128, 0.1552, 0.7811], ["C", "2i", 0.2956, 0.1867, 0.6728], ["C", "2i", 0.2933, 0.6248, 0.2386], ["C", "2i", 0.3101, 0.1597, 0.1896], ["C", "2i", 0.3171, 0.7768, 0.5516], ["H", "2i", 0.0312, 0.1552, 0.9763], ["H", "2i", 0.0689, 0.1143, 0.3897], ["H", "2i", 0.0908, 0.5994, 0.4383], ["H", "2i", 0.1919, 0.758, 0.0575], ["H", "2i", 0.1684, 0.4598, 0.9965], ["H", "2i", 0.2526, 0.2989, 0.5064], ["H", "2i", 0.2401, 0.8668, 0.4912], ["H", "2i", 0.2986, 0.0895, 0.8435], ["H", "2i", 0.3165, 0.0384, 0.1458], ["H", "2i", 0.3669, 0.6417, 0.5227], ["H", "2i", 0.377, 0.1132, 0.2626], ["H", "2i", 0.3856, 0.4473, 0.9046], ["H", "2i", 0.3943, 0.272, 0.1359], ["H", "2i", 0.4478, 0.1455, 0.6507], ["H", "2i", 0.446, 0.8476, 0.5586], ["H", "2i", 0.5094, 0.4632, 0.2887], ["O", "2i", 0.3724, 0.5168, 0.3184], ["O", "2i", 0.3828, 0.6581, 0.1444], ["N", "2i", 0.0204, 0.328, 0.1349], ["N", "2i", 0.0607, 0.8239, 0.0788], ["N", "2i", 0.2523, 0.5128, 0.9246], ["N", "2i", 0.276, 0.6409, 0.7422]], "relaxed_in": "r²SCAN+rVV10", "starting_structure": "a measured one from the Crystallography Open Database"}, "ground_state": {"method": "r²SCAN+rVV10", "program": "our DFT code", "energy_above_hull_meV_per_atom": 127, "magnetic_order": "none"}, "notes_on_the_results": {"notes": ["The basins leave out 2% of the cell, where the density is under 0.001 electrons per bohr³.", "The remaining notes are on the crystal's structure and ground state.", "Its volume ends 9% smaller than in the measured structure from which it began. The calculation leaves out thermal and zero-point expansion."]}, "run_times": {"this_property": ["Our DFT code, r²SCAN+rVV10 single point with Bader charges (70 atoms, 90 k-points): 46 s on 16 vCPUs (AMD EPYC)."]}}